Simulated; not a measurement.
{"formula": "RbIF2", "space_group": "R-3m", "property": "spin–orbit splittings at the band edges", "method": {"name": "r²SCAN with spin–orbit coupling", "program": "dft", "known_error": "In our tests on 11 semiconductors with no atom heavier than tellurium, r²SCAN's split-off energies were typically 5% under the measured ones (in Carrier and Wei, arXiv:cond-mat/0403409), while its gaps are usually too narrow, and its spin splittings have had only one test against measurement (Sakano et al., arXiv:1205.3005)."}, "notes": ["The bands, and so the gap, were made self-consistent with spin–orbit coupling, with no atom moved.", "The crystal has an inversion, which with time reversal keeps every level twofold, so no band's spins are split.", "Coordinates of k are in the reciprocal axes of the conventional cell.", "The remaining notes are on the crystal's structure and ground state.", "The gap of a halide in r²SCAN is typically 25 to 35% too narrow, by our tests.", "With spin–orbit coupling a gap in r²SCAN is usually too narrow, so it needn't be nearer the real one than the gap without."], "values": {"r²SCAN_gap_without_the_coupling_eV": 2.55, "r²SCAN_gap_with_the_coupling_eV": 2.28, "valence_top_at": "Γ", "conduction_bottom_at": "zone-boundary point k = (0, 0, 1.5)", "valence_spin_splitting_meV": 0, "valence_spin_splitting_coefficient_α_eV_Å": 0, "conduction_spin_splitting_meV": 0, "conduction_spin_splitting_coefficient_α_eV_Å": 0}, "structure": {"cell": {"a": 4.668, "c": 18.312}, "sites": [["Rb", "3a", 0, 0, 0], ["I", "3b", 0, 0, 0.5], ["F", "6c", 0, 0, 0.3849]], "relaxed_in": "r²SCAN", "starting_structure": "a calculated one from the Open Quantum Materials Database"}, "ground_state": {"method": "r²SCAN", "program": "dft", "energy_above_hull_meV_per_atom": 25, "magnetic_order": "none"}, "notes_on_the_results": {"notes": ["Without the coupling, neither edge is a threefold level that lies clear of the other bands, so no split-off energy is given."]}, "run_times": {"this_property": ["r²SCAN+SOC single point with band energies (4 atoms, 108 k-points, with a search for the band edges over many further k-points): 4 s on 16 vCPUs (Intel Xeon)."]}}